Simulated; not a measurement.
{"formula": "RbCo2Se3", "space_group": "Cmcm", "property": "lattice thermal conductivity", "of": {"temperature_K": 300}, "method": {"name": "the phonons' Boltzmann equation with three-phonon, four-phonon and isotope scattering but none by electrons or spins, and wave-like tunnelling between branches, on forces from r²SCAN", "program": "The DFT code, phono3py 4.13 and FourPhonon 1.3, with our own scripts for the force constants", "known_error": "In our test on six metals, against the lattice's part in published calculations that have the electrons' scattering, three came within 15% and three were about 2 to 4 times too high, and four carbides and nitrides that we checked for their high values were 4 to 9 times too high."}, "notes": ["The crystal is taken as perfectly ordered, and any mixing of its elements on one kind of site, as in a solid solution, would usually lower the conductivity, and greatly if their masses differ widely.", "The conductivity is a mean over directions, for the perfect lattice as it is at 0 K, whether or not that survives to this temperature.", "The force constants were fitted to the forces in 118 randomly displaced supercells, without the long-range forces of Born charges, which need a gap.", "The forces are those of the antiferromagnetic state that was calculated, at 0 K. Heat that the spins carry is left out, and so is their scattering of phonons. That scattering would lower the lattice's part, above all where the spins are disordered.", "In r²SCAN the crystal has no gap, or one of under 0.1 eV. Heat that electrons carry, which is most of a good metal's, is left out, and so is their scattering of phonons. In our test, InAs, InSb and black phosphorus, whose calculated gaps are under 0.1 eV, came within 13% of their measured conductivities. Cu, TiC and θ-TaN came within 15% of the lattice's part in published calculations that have that scattering, but W was 4 times as high. Al was about 2 to 3.5 times as high as published even without it. TiN, HfN, TaC and NbC, which were checked for their high values, were 4 to 9 times as high as published lattice parts.", "The strongest bonds set the cubic forces' share, which says little of a loosely held atom.", "The carriers' medians are weighted by the heat that each mode carries, and that of the free path needn't be the product of the other two. These medians follow whichever modes still carry the heat, so more scattering can raise them.", "The carriers' speed along a direction is only its part that way, and the figures that name no direction are of the mean.", "Branches are counted from the lowest at each wavevector.", "The phonons' mesh has 770 wavevectors, and a listed mode's share of the heat is that of all its equivalent wavevectors together. The modes nearest Γ also stand for the longer waves that the mesh misses, so their shares, and those of the lowest frequencies, depend on the mesh. The four-phonon rates are sampled at random, so the lifetime and share of a mode that is scattered mostly that way can be far off.", "Tunnelling between branches is in the conductivity, and is left out of the shares of the heat and of the medians.", "An element's sites are numbered in the order in which the structure lists them.", "The heat capacity and the diffusivity too are the vibrations' alone.", "The supercells' electrons are smeared by 0.2 eV, which weakens any anomaly that comes from the Fermi surface.", "Wavevectors q are in the reciprocal axes of the conventional cell.", "The remaining notes are on the crystal's structure and ground state.", "r²SCAN can give a metal moments that are too large, or that the real one lacks, and can choose the wrong order."], "caution": "Some of these results are doubtful; see the notes after them.", "values": {"conductivity_W_per_m_K": 0.62, "conductivity_by_axis_W_per_m_K": {"a": 0.37, "b": 0.21, "c": 1.3}, "isotopically_pure_conductivity_W_per_m_K": 0.62, "conductivity_in_100_nm_grains_W_per_m_K": 0.57, "conductivity_by_axis_within_one_100_nm_grain_W_per_m_K": {"a": 0.33, "b": 0.18, "c": 1.2}, "frequency_below_which_heat_is_carried_in_100_nm_grains_cm-1": {"50%": 57, "90%": 179}, "percent_of_heat_by_the_lowest_three_branches_in_100_nm_grains": 40, "lattice_thermal_diffusivity_mm2_per_s": 0.41, "isochoric_heat_capacity_MJ_per_m3_K": 1.51, "heat_carriers": {"median_free_path_nm": 2.7, "median_speed_km_per_s": 1.2, "median_lifetime_ps": 2.2, "percent_of_heat_capacity_that_carries_half_the_heat": 4.5}, "heat_carriers_along_the_best_direction": {"median_speed_km_per_s": 1.1, "median_lifetime_ps": 2.0, "percent_of_heat_capacity_that_carries_half_the_heat": 5.4}, "heat_carriers_along_the_worst_direction": {"median_speed_km_per_s": 0.84, "median_lifetime_ps": 8.0, "percent_of_heat_capacity_that_carries_half_the_heat": 0.18}, "frequency_below_which_heat_is_carried_cm-1": {"50%": 47, "90%": 174}, "percent_of_heat_by_frequency_cm-1": {"0 to 25": 33, "25 to 50": 18, "50 to 75": 14, "75 to 100": 9, "100 to 125": 5, "125 to 150": 5, "150 to 175": 6, "175 to 200": 3, "200 to 225": 1, "225 to 250": 2, "over 250": 4}, "percent_of_heat_by_branch": {"1": 13, "2": 19, "3": 13, "4": 4, "5": 2, "6": 1, "7 to 36": 48}, "modes_that_carry_the_most_heat": [{"branch": 3, "at": "q = (1/7, 0, 0)", "equivalent_wavevectors": 2, "frequency_cm-1": 12, "speed_km_per_s": 2.5, "lifetime_ps": 30, "percent_of_heat": 2.0}, {"branch": 2, "at": "q = (1/7, 0, 1/11)", "equivalent_wavevectors": 4, "frequency_cm-1": 12, "speed_km_per_s": 1.6, "lifetime_ps": 35, "percent_of_heat": 2.0}, {"branch": 3, "at": "q = (0, 0, 1/11)", "equivalent_wavevectors": 2, "frequency_cm-1": 20, "speed_km_per_s": 3.5, "lifetime_ps": 11, "percent_of_heat": 1.7}, {"branch": 3, "at": "q = (0, 1/5, 1/11)", "equivalent_wavevectors": 4, "frequency_cm-1": 21, "speed_km_per_s": 3.1, "lifetime_ps": 5.9, "percent_of_heat": 1.3}, {"branch": 3, "at": "q = (0, 1/5, 0)", "equivalent_wavevectors": 2, "frequency_cm-1": 11, "speed_km_per_s": 1.9, "lifetime_ps": 25, "percent_of_heat": 1.2}, {"branch": 2, "at": "q = (1/7, 1/5, 1/11)", "equivalent_wavevectors": 8, "frequency_cm-1": 14, "speed_km_per_s": 1.4, "lifetime_ps": 15, "percent_of_heat": 1.2}, {"branch": 1, "at": "q = (1/7, 1/5, 1/11)", "equivalent_wavevectors": 8, "frequency_cm-1": 12, "speed_km_per_s": 1.3, "lifetime_ps": 15, "percent_of_heat": 1.1}, {"branch": 3, "at": "q = (1/7, 1/5, 0)", "equivalent_wavevectors": 4, "frequency_cm-1": 16, "speed_km_per_s": 2.1, "lifetime_ps": 11, "percent_of_heat": 1.0}], "heat_capacity_weighted_anharmonic_linewidth_percent_of_frequency": 4.2, "that_linewidth_without_four_phonon_scattering_percent": 2.6, "cubic_forces_at_classical_thermal_displacements_percent_of_harmonic": 23, "four_phonon_percent_of_heat_carrying_phonons_scattering": 26, "tunnelling_percent_of_conductivity": 17}, "structure": {"cell": {"a": 9.618, "b": 11.988, "c": 5.44}, "sites": [["Rb", "4c", 0, 0.1687, 0.25], ["Co", "8e", 0.3555, 0, 0], ["Se", "4c", 0, 0.6147, 0.25], ["Se", "8g", 0.2258, 0.8835, 0.25]], "relaxed_in": "r²SCAN", "starting_structure": "a calculated one from the Open Quantum Materials Database"}, "ground_state": {"method": "r²SCAN", "program": "dft", "energy_above_hull_meV_per_atom": 32, "magnetic_order": "antiferromagnetic"}, "notes_on_the_results": {"notes": ["The conductivity would be 43% higher without four-phonon scattering, and 2% lower in the relaxation-time approximation.", "Our own correction for the longest sound waves, which phono3py's mesh samples poorly, gives 7% of the conductivity.", "The grains' walls are taken to scatter every phonon. The conductivity in grains includes 0.10 W/(m K) of tunnelling, which was calculated again with the walls' scattering added to the modes' widths. The values by axis within one grain include tunnelling.", "Tunnelling isn't calculated again for the mean values without four-phonon scattering and with one isotope of each element, but is held at 0.10 W/(m K).", "By the fitted force constants, the lowest optical mode at Γ is 26 cm⁻¹, with 82% of its kinetic energy on Se (74% on Se2) and 14% on Co; and the lowest mode of the waves that double the cell, at q = (1/2, 1/2, 0), is 18 cm⁻¹, with 58% of its kinetic energy on Se (39% on Se2 and 18% on Se1), 28% on Co and 14% on Rb. Under 40 cm⁻¹ the fit can be off by tens of cm⁻¹, and can hide a weak instability. A mode can be low because its atoms are heavy, so these shares needn't show which atom is held most loosely.", "At 300 K its phonons are strongly damped. Heat then also shifts their frequencies, which is left out, and can change the value by a third or more.", "A separate calculation of its harmonic spectrum, by frozen waves, found no imaginary mode at its own wavevectors.", "The remaining notes are on the crystal's structure and ground state.", "The ground state's bands, in r²SCAN, touch or overlap only slightly, and that functional can close a real gap."]}, "run_times": {"this_property": ["Drawing of randomly displaced supercells: 2 s on 4 vCPUs (AMD EPYC).", "r²SCAN single point, 122 runs (spin-polarised): from 35 s (36 atoms, 24 k-points) to 6.3 min (60 atoms, 36 k-points) on 16 vCPUs, summing to 5.0 h.", "phono3py and FourPhonon, phonon Boltzmann transport with three-phonon scattering and randomly sampled four-phonon processes, after a fit of force constants to given forces (12 atoms, 770 three-phonon q-points): 4.2 min on 16 vCPUs (AMD EPYC).", "Together these used 82 vCPU-hours."]}}